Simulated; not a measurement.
{"formula": "Li2Mg2Rh2InGa", "space_group": "P-4m2", "property": "plasma frequency and Fermi velocity", "method": {"name": "r²SCAN", "program": "The DFT code and BoltzTraP2 26.3.1", "known_error": "In our tests on 28 metals, its plasma frequencies missed the measured ones by 13% in the median and were mostly too high, most of all in the magnets Fe and FeSn, at 1.7 and 2.6 times the measured."}, "notes": ["BoltzTraP2 interpolated the bands from 1024 irreducible k-points. The sums over the Fermi surface are at 300 K, without spin–orbit coupling. The plasma frequency is Drude's, unscreened. All electrons are taken to have one mean free path λ, which isn't calculated. Correlations that make electrons heavier are left out."], "values": {"plasma_frequency_eV": 6.64, "rms_fermi_velocity_1e5_m_per_s": 7.91, "resistivity_times_mean_free_path_1e-16_ohm_m2": 9.44, "lowest_plasma_frequency_eV": 6.53, "highest_plasma_frequency_eV": 6.69, "resistivity_times_mean_free_path_along_best_axis_1e-16_ohm_m2": 9.23, "resistivity_times_mean_free_path_along_worst_axis_1e-16_ohm_m2": 9.87}, "structure": {"cell": {"a": 4.416, "c": 6.297}, "sites": [["Li", "2g", 0, 0.5, 0.2645], ["Mg", "1a", 0, 0, 0], ["Mg", "1c", 0.5, 0.5, 0.5], ["Rh", "2g", 0, 0.5, 0.7339], ["In", "1b", 0.5, 0.5, 0], ["Ga", "1d", 0, 0, 0.5]], "relaxed_in": "r²SCAN", "starting_structure": "a calculated one from the Open Quantum Materials Database"}, "ground_state": {"method": "r²SCAN", "program": "dft", "energy_above_hull_meV_per_atom": 14, "magnetic_order": "none"}, "notes_on_the_results": {"notes": ["The plasma frequency is 6.69 eV in the ab plane and 6.53 along c, with a root mean square of 6.64. On their own k-mesh, these sums have 0.41 states per eV and atom at the Fermi level.", "The resistivity times λ is 9.23 × 10⁻¹⁶ Ω m² in the ab plane and 9.87 along c, with a harmonic mean of 9.44."]}, "run_times": {"this_property": ["r²SCAN single point with band energies, 2 runs (8 atoms, 392 k-points): 22 s (bands at 72 k-points) and 26 s (bands at 168 k-points) on 4 vCPUs (Intel Xeon).", "r²SCAN single point with band energies, 5 runs (8 atoms, 392 k-points): from 8 s (bands at 320 k-points) to 24 s (bands at 1,024 k-points) on 16 vCPUs, summing to 71 s.", "BoltzTraP2, band interpolation and Boltzmann transport, 4 runs (8 atoms, 6 bands): from 7 s (72 irreducible k-points) to 15 s (1,024 irreducible k-points) on 4 vCPUs (AMD EPYC), summing to 43 s.", "Together these used 25 vCPU-minutes."]}}